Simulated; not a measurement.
{"step": "Mo(cyclo[CCHCHCHCHCH])(C6H6)* → Mo(C6H6)* + cyclo[CCHCHCHCHCH]*", "abbreviations": {"C6H6": "benzene, C6H6"}, "face": "Mo(110)", "about": "Part of a network of reactions for the thermal atomic layer deposition of Mo on itself. The slab was cut from the crystal at rev-vdW-DF2's lattice (a = 3.149 Å), and is 6.7 Å thick, with its lowest 50% of atoms held. In rev-vdW-DF2's tests of this slab with Cl, CO and an adatom, a finer k-mesh than the energies' moved an energy of adsorption by up to 0.03 eV (1.5%), a wider cell (where the site was the same) by 0.02 eV (0.8%), and more held layers by 0.02 eV (0.9%), where the percentages are of those energies' mean size. ", "method": "Plane-wave PAW DFT in our DFT code. rev-vdW-DF2 made the structures and vibrations, from starts that learned potentials proposed, and r²SCAN+rVV10, optB88-vdW and RPBE are single points on those structures. optB88-vdW is close kin to rev-vdW-DF2, so their agreement shows little, and RPBE has no dispersion, so it binds large fragments too weakly. A star marks what is adsorbed. Each fragment is alone in its cell on a clean face, where a film that grows is crowded and rough. Energies are electronic, with no zero-point energy unless they say so. The slab is Mo100, with its lowest 50 atoms held, in a cell of 1.75 nm² by 25 Å, with a dipole correction. Its k-mesh is 2×2 shifted for structures and 3×3 for energies, which are extrapolated from a Gaussian smearing of 0.2 eV. Each energy had a search for lower electronic states. rev-vdW-DF2's also tested for a magnet, and the other methods have spin only where it found one. Wavenumbers are with the slab held still, so by the reduced mass the stretch of a bond to one of its atoms is too low, by up to about half where that atom is much the lighter. Reactants and products are each at their lowest found, and apart, from runs that aren't among those timed here. Atoms count as bonded within 1.22 times the sum of their covalent radii plus 0.1 Å, and hollows of different stacking aren't told apart.", "search": "The learned potential PET-MAD began 32 scans, and refined the lowest, which it also tried at 24 other places. Another learned potential climbed from 32 copies of the lowest tops. A second search began from a low pose of Mo(cyclo[CCHCHCHCHCH])(C6H6)* that DFT had relaxed. DFT tried 5 of the lowest paths, and a lower one may exist. Moves between sites and conformers are taken to be faster than the step. One calculator jumped between all these structures, which is the likely cause of any warning on its trajectory's energy.", "known_errors": ["Against 15 barriers of small molecules on Ru, Rh, Ir and NiAl, derived from measurements (three are those of functionals that match molecular beams, one of them RPBE), the mean absolute error was 0.41 eV (46% of the mean size) in rev-vdW-DF2, 0.50 (55%) in r²SCAN+rVV10, 0.35 (39%) in optB88-vdW and 0.16 (18%) in RPBE. On average rev-vdW-DF2 put the 7 from the gas 0.56 eV (77%) too low, the 5 splittings on the surface 0.29 eV (31%) too low and the 3 recombinations 0.28 eV (22%) too high. In rev-vdW-DF2, 29 differences between them of over 0.2 eV (0.87 on average) were 58% off, and 86% had the right sign. So rev-vdW-DF2 missed our pass mark (0.2 eV and 25%, with differences under 50% off and 85% right in sign). RPBE met it. Trends between faces are barely tested. No measured case had a halogen, a precursor or a large ligand, or was on Mo or a silicide.", "In all 26 whole reactions that were checked against tabulated enthalpies (of metal halides, carbonyls and RuO₄), all four methods put the way from the gaseous precursor to the film too far uphill, by a mean 1.6 to 1.9 eV a molecule (47% to 57% of the mean size). Their spread doesn't show this error, and how it's shared among the steps is unknown.", "A random 162 steps were searched again on PET-MAD alone, about three times as hard and from another seed. In rev-vdW-DF2 its top was over 0.1 eV lower (about 14% of a typical barrier) in 24, and that much higher in 11. Only 10 of the lower ones were converged saddles that lead to the products, and those were at most 0.5 eV lower.", "As a test of the program alone, VASP made r²SCAN+rVV10 single points on the same structures for 1099 steps of smaller fragments without spin. Its barriers differed from our DFT code's by a mean 0.004 eV (0.6% of their mean size), and by at most 0.03."], "outcome": "The top is a saddle that was converged on DFT's forces, with a negative curvature along its mode. DFT relaxations from its two sides gave the structures before and after it. Those could stop at 0.05 eV/Å, so either may be a shelf and no true minimum.", "top_above_the_reactants_eV": {"rev-vdW-DF2": 0.96, "r²SCAN+rVV10": 1.07, "optB88-vdW": 0.87, "RPBE": 0.87, "range": "0.20 eV, 21% of their mean size (0.20 eV without RPBE)"}, "reaction_energy_eV": {"rev-vdW-DF2": 0.3, "r²SCAN+rVV10": 0.29, "optB88-vdW": 0.34, "RPBE": 0.27, "range": "0.07 eV, 23% of their mean size (0.05 eV without RPBE)", "signs": "agree"}, "rates": {"about": "By transition-state theory, at kT/h over the highest in free energy of the top and the two sides, with no tunnelling, diffusion or count of equivalent paths. Where two fragments meet, a constant is per site, and is to be multiplied by both coverages. The adsorbate's atoms vibrate harmonically on a rigid slab, with imaginary modes and those under 50 cm⁻¹ raised to that, which understates the entropy of what is loosely bound.", "°C": [200, 300, 400], "forward": {"rev-vdW-DF2_zero_point_change_to_the_top_eV": -0.01, "rev-vdW-DF2_prefactor_over_the_top_at_300_°C_per_s": "1.2e+13", "log10_rate_constant_per_s": {"rev-vdW-DF2": [3.0, 4.8, 6.0], "r²SCAN+rVV10": [1.8, 3.8, 5.2], "optB88-vdW": [3.9, 5.5, 6.7], "RPBE": [3.9, 5.5, 6.7], "range": [2.1, 1.7, 1.5], "range_without_RPBE": [2.1, 1.7, 1.5]}}, "backward": {"rev-vdW-DF2_zero_point_change_to_the_top_eV": -0.03, "rev-vdW-DF2_prefactor_over_the_top_at_300_°C_per_s": "2.2e+13", "log10_rate_constant_per_s": {"rev-vdW-DF2": [6.5, 7.8, 8.7], "r²SCAN+rVV10": [5.3, 6.7, 7.8], "optB88-vdW": [7.9, 9.0, 9.7], "RPBE": [7.2, 8.3, 9.1], "range": [2.6, 2.3, 1.9], "range_without_RPBE": [2.6, 2.3, 1.9]}}}, "in_rev-vdW-DF2": {"apart": {"Mo(cyclo[CCHCHCHCHCH])(C6H6)*": "Mo to 4 Mo; C to 1 Mo (×6); C to 2 Mo (×4); C to 3 Mo", "Mo(C6H6)*": "Mo to 4 Mo; C to 1 Mo (×3); C to 3 Mo; C to 2 Mo (×2)", "cyclo[CCHCHCHCHCH]*": "C to 3 Mo; C to 2 Mo (×2); C to 1 Mo (×3)"}, "along_the_path": {"before": {"eV_against_the_top_on_the_structures_mesh": -0.94, "parting_Mo1–C14_Å": 2.17, "bonded": "Mo to 4 Mo; C to 1 Mo (×6); C to 2 Mo (×4); C to 3 Mo"}, "top": {"eV_against_the_top_on_the_structures_mesh": 0.0, "parting_Mo1–C14_Å": 2.83, "bonded": "Mo to 4 Mo; C to 1 Mo (×9); C to 2 Mo (×2)"}, "after": {"eV_against_the_top_on_the_structures_mesh": -0.08, "parting_Mo1–C14_Å": 3.49, "bonded": "Mo to 4 Mo; C to 1 Mo (×8); C to 2 Mo (×2); C to 3 Mo"}}, "at_the_top": {"bonds_to_the_slab_Å": {"Mo1–Mo(s)": [2.45, 2.51, 2.58, 3.19], "C4–Mo(s)": [2.28], "C6–Mo(s)": [2.53, 2.58], "C8–Mo(s)": [2.21], "C10–Mo(s)": [2.37], "C12–Mo(s)": [2.42], "C14–Mo(s)": [2.19, 2.65], "C15–Mo(s)": [2.26], "C17–Mo(s)": [2.56], "C19–Mo(s)": [2.27], "C21–Mo(s)": [2.55], "C23–Mo(s)": [2.25]}, "own_bonds_Å": {"Mo1–C2": 2.24, "C2–C4": 1.48, "C4–C6": 1.46, "C6–C8": 1.44, "C8–C10": 1.47, "Mo1–C12": 2.45, "C2–C12": 1.46, "C10–C12": 1.46, "C14–C15": 1.47, "C15–C17": 1.43, "C17–C19": 1.45, "C19–C21": 1.45, "C14–C23": 1.47, "C21–C23": 1.43}, "bader_charge_e": -1.93, "bader_charges_e": {"Mo1": 0.33, "C2": -0.23, "C4": -0.19, "C6": -0.18, "C8": -0.19, "C10": -0.21, "C12": -0.25, "C14": -0.46, "C15": -0.18, "C17": -0.14, "C19": -0.19, "C21": -0.15, "C23": -0.19}, "work_function_eV": {"clean": 4.84, "with_it": 4.01}, "d_band_centre_of_the_bonded_atoms_when_clean_eV": -0.2, "largest_move_of_a_slab_atom_Å": 0.21, "wavenumbers_cm-1": "26 85 93 109 115 119 161 163 216 233 240 247 251 294 302 395 398 424 479 505 530 537 548 557 611 660 665 680 690 695 703 770 816 818 823 833 846 885 888 910 916 949 955 973 1062 1078 1081 1090 1110 1162 1246 1265 1268 1290 1309 1325 1328 1333 1361 1367 1392 2765 2922 2942 3027 3028 3032 3038 3038 3043 3049 3056", "structure_Å": "Mo1 0.00 0.00 1.89; C2 -0.59 2.04 2.60; H3 0.03 1.74 3.48; C4 -0.46 3.48 2.30; H5 0.41 3.98 2.73; C6 -1.68 4.27 2.28; H7 -1.61 5.31 2.63; C8 -2.99 3.67 2.30; H9 -3.81 4.20 2.79; C10 -3.08 2.21 2.17; H11 -4.05 1.77 2.48; C12 -1.90 1.41 2.51; H13 -2.11 0.52 3.12; C14 2.27 -1.69 1.88; C15 2.13 -3.11 2.25; H16 1.16 -3.50 2.58; C17 3.29 -3.92 2.40; H18 3.18 -4.95 2.76; C19 4.61 -3.34 2.42; H20 5.43 -3.91 2.88; C21 4.72 -1.89 2.38; H22 5.65 -1.44 2.74; C23 3.56 -1.08 2.22; H24 3.59 -0.04 2.57; Mo(s) -2.23 1.41 0.10; Mo(s) -1.37 -1.12 0.02; Mo(s) 0.53 1.56 0.09; Mo(s) 1.32 -1.02 0.02; Mo(s) -0.42 4.07 0.10; Mo(s) -3.12 4.13 0.14; Mo(s) 2.31 -3.61 0.06; Mo(s) 5.04 -3.60 0.21; Mo(s) 4.15 -1.06 0.05"}}, "notes": ["Whatever has over nine atoms other than H is in a wider cell than the rest. Each energy is taken against its own cell's clean slab."], "doubts": ["Some of these results are doubtful; see the notes after them."], "notes_on_the_results": {"doubts": ["Mo(cyclo[CCHCHCHCHCH])(C6H6)* has a ring that lies on the slab, and holds its Mo by only one carbon, so it's well on the way to splitting.", "Mo(C6H6)* has a ring that lies on the slab, and holds its Mo by only one carbon, so it's well on the way to splitting.", "On a rigid slab the saddle has no imaginary mode, so its lowest one is left out of the rates."]}, "run_times": ["a search for a fragment's poses with the learned potential PET-MAD (124 atoms): 983 s on 16 vCPUs (AMD EPYC).", "a search for a step's saddles with the learned potential PET-MAD, 2 runs (124 atoms): 1,947 to 2,729 s each on 16 vCPUs (AMD EPYC).", "rev-vdW-DF2 search for a saddle and its ends in our DFT code, with the learned potential PET-MAD choosing the steps, 3 runs (124 atoms): 950 to 3,203 s each on 16 vCPUs (AMD EPYC).", "rev-vdW-DF2 relaxation of a slab in our DFT code (100 atoms): 112 s on 16 vCPUs (AMD EPYC).", "rev-vdW-DF2 single point on a slab in our DFT code, with a search for lower electronic states, 3 runs (100 to 124 atoms): 64 to 799 s each on 16 vCPUs (AMD EPYC).", "r²SCAN+rVV10 single point on a slab in our DFT code, with a search for lower electronic states, 2 runs (100 to 124 atoms): 253 to 902 s each on 16 vCPUs (AMD EPYC, Intel Xeon).", "optB88-vdW single point on a slab in our DFT code, with a search for lower electronic states, 2 runs (100 to 124 atoms): 78 to 129 s each on 16 vCPUs (AMD EPYC).", "RPBE single point on a slab in our DFT code, with a search for lower electronic states, 2 runs (100 to 124 atoms): 63 to 299 s each on 16 vCPUs (AMD EPYC, Intel Xeon).", "searches for saddles and their ends with a learned potential, and not DFT (124 atoms): 29 s on one shared H100.", "rev-vdW-DF2 force constants of an adsorbate by finite differences in our DFT code, 4 runs (124 atoms): 1,428 to 5,429 s each on 16 vCPUs (AMD EPYC, Intel Xeon)."]}